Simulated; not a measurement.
{"formula": "SrC2O2N2", "space_group": "R3c", "property": "doping limits", "method": {"name": "r²SCAN supercells of the charged native defects, at one k-point, corrected for their size, and set against HSE06's band edges", "program": "VASP 6.6.1, with our DFT code for the band edges and the permittivity, and pydefect 0.10.1 for the correction", "known_error": "Where two crystals' limits differed by 0.75 eV or more, the one with the lower value had reached the higher measured carrier density in 26 of 26 p-type pairs, mostly against three oxides, and 36 of 47 n-type ones, and in wide gaps the limits can be too hopeful by 0.7 eV or more."}, "notes": ["The limits are from vacancies of Sr, C, O and N; the vacancy of a whole C₃N₃O₃ ion; interstitial Sr, C, O and N; the antisites O on N, O on Sr, O on C, N on Sr, N on C, Sr on O, Sr on N, C on O, N on O and C on N. Net charges are in brackets, with any spin. With its electrons paired, each is taken at its usual charges, or, if it has none, at growing charges of both signs, up to one that is too great for it, and beyond 4 only as far as its ions' full charges lead. Unpaired electrons are tried where one of those states has a level for them. A listed state needn't be the defect's stable one anywhere in the gap, and at a high charge may include carriers that the host traps beside it. No molecular ion was calculated as an interstitial. The supercell has 84 atoms, and its images lie 10.8 Å apart. There, at one mean-value k-point, away from Γ, VASP relaxed 158 defect structures with PBEsol, and then, with r²SCAN, each defect's best at each charge that it held. A relaxation stops, often at its first step in the second functional, once it is predicted to gain under 4 meV more in the first or 8 meV in the second, and that gain is counted. One that runs out of steps may have up to 50 meV left. The size correction (after Kumagai and Oba) uses a static permittivity of 8.8 to 8.9 by axis.", "A limit is the Fermi level at which the first of these native defects costs nothing, and says nothing of whether a dopant dissolves or is shallow.", "The remaining notes are on the crystal's structure and ground state.", "The gap in r²SCAN is typically 20 to 30% too narrow, by our tests."], "structure": {"cell": {"a": 11.914, "c": 12.56}, "sites": [["Sr", "18b", 0.0049, 0.3573, 0], ["C", "18b", 0.1204, 0.022, 0.1416], ["C", "18b", 0.1263, 0.0423, 0.8811], ["O", "18b", 0.141, 0.4278, 0.8132], ["O", "18b", 0.1704, 0.4175, 0.5421], ["N", "18b", 0.023, 0.1247, 0.6405], ["N", "18b", 0.0442, 0.1306, 0.3827]], "relaxed_in": "r²SCAN", "starting_structure": "a measured one from the Crystallography Open Database"}, "values": {"host_band_gap_eV": 5.38, "p_type_limit_above_valence_band_eV": 1.73, "n_type_limit_below_conduction_band_eV": null, "growth_for_these_limits": "the one that needs the least gas"}, "ground_state": {"method": "r²SCAN", "program": "our DFT code", "energy_above_hull_meV_per_atom": 0, "magnetic_order": "none"}, "notes_on_the_results": {"notes": ["Aligned by the mean electrostatic potential, HSE06's valence-band top lies 0.54 eV below r²SCAN's, and its conduction-band bottom 0.39 eV above r²SCAN's, whose gap is 4.45 eV with the supercell's settings. The chemical potentials are bounded by the crystal's competing phases, calculated in our DFT code with r²SCAN at 0 K, and by N₂ and O₂ at 1000 K and 1 bar, with free energies from CODATA and the NIST-JANAF tables. Any lower form of its own formula is ignored.", "p-type limit: 1.73 eV, counted from the valence-band top into the gap. With the Fermi level there, the C₃N₃O₃ vacancy (3+) costs nothing. This is with chemical potentials, counted from the elements at 0 K, of −3.86 eV for Sr, 0.00 eV for C, −2.82 eV for O and −0.04 eV for N, in equilibrium with elemental C, solid SrCN₂ from the Materials Project and solid SrCO₃ from the Materials Project. By these energies the crystal can't form from N₂ and O₂ at 1000 K and 1 bar (−1.03 eV for N and −1.10 eV for O), so the growth that needs the least of those gases is taken, whether or not it is the best. For p-type doping it is usually the worst.", "In that growth, with the Fermi level at the valence-band top, the formation energies, in the order in which the donors would pin it, are −5.18 eV for the C₃N₃O₃ vacancy (3+), −2.58 eV for interstitial Sr (2+), −0.92 eV for the N vacancy (+), −0.77 eV for O on N (+), −0.92 eV for Sr on O (2+), −0.63 eV for the O vacancy (2+), −0.10 eV for the O vacancy (+, spin 1/2), 1.99 eV for C on O (3+, spin 1/2), 2.90 eV for C on O (4+), 1.66 eV for interstitial N (2+, spin 1/2), 1.85 eV for C on O (2+), 1.13 eV for N on C (+), 1.70 eV for interstitial N (+), 2.00 eV for interstitial Sr (+, spin 1/2), 7.98 eV for O on C (2+), 4.07 eV for C on O (+, spin 1/2) and 7.83 eV for O on C (+, spin 1/2). Where a defect costs more at a greater charge, by these energies it never takes that charge with the Fermi level in the gap. For interstitial C (4+), N on Sr (+), a lower form of Sr on O (2+), Sr on O (4+), Sr on O (3+), Sr on O (+), Sr on N (+), Sr on N (3+), a lower form of C on O (2+), a lower form of C on O (4+) and a lower form of C on O (3+, spin 1/2) there is only a rough estimate from PBEsol, by which each would pin the Fermi level later. Around the C₃N₃O₃ vacancy (3+), its 6 nearest C (at first 3.27 to 3.55 Å away) move by 0.1 to 0.7 Å inwards, and its 3 nearest Sr (at first 3.91 Å away) move about 0.3 Å outwards, counted from where the ion's middle was.", "n-type limit: not settled, since a calculation gave no energy for interstitial O (2−), which might pin first. The structures that did settle put it at 1.40 eV or more, counted from the conduction-band bottom into the gap. With the Fermi level at that value, N on O (−) costs nothing. This is in the same growth.", "In that growth, with the Fermi level at the conduction-band bottom, the formation energies, in the order in which the acceptors would pin it, are −1.40 eV for N on O (−), −2.16 eV for the Sr vacancy (2−), −0.06 eV for interstitial N (−), 0.16 eV for the C vacancy (4−), 0.28 eV for O on Sr (2−), 0.50 eV for the C vacancy (3−, spin 1/2), 0.99 eV for interstitial N (3−), 0.82 eV for N on Sr (2−, spin 1/2), 2.42 eV for O on C (4−), 0.61 eV for C on N (−), 1.42 eV for C on O (2−), 0.75 eV for the N vacancy (−), 2.48 eV for O on C (3−, spin 1/2), 1.96 eV for interstitial N (2−, spin 1/2), 2.77 eV for O on C (2−), 1.94 eV for C on O (−, spin 1/2), 3.39 eV for N on Sr (−), 3.72 eV for O on Sr (−, spin 1/2), 7.82 eV for Sr on O (2−), 5.07 eV for O on C (−, spin 1/2) and 7.00 eV for Sr on O (−, spin 1/2). Where a defect costs more at a greater charge, by these energies it never takes that charge with the Fermi level in the gap. For a lower form of interstitial N (3−), a lower form of O on C (4−), N on Sr (3−), N on Sr (5−), Sr on O (4−) and Sr on N (−) there is only a rough estimate from PBEsol, by which each would pin the Fermi level later. N on O (−) has 1 C at 1.30 Å, where O had 1 C at 1.29 Å.", "HSE06 often falls short in a gap this wide. DD-RSH-CAM, a hybrid whose exact exchange follows the crystal's screening in r²SCAN, puts the band edges 7.3 eV apart, by our DFT code and without spin–orbit coupling. In oxides that is often 0.5 eV or more too wide. With its edges in place of HSE06's, the same defects would give a p-type limit of 2.78 eV. In our tests on four oxides and nitrides, published n-type limits lay within about 0.2 eV of DD-RSH-CAM's, and three p-type ones between the two hybrids'.", "The N vacancy (3+), the N vacancy (2+), interstitial N (3+), O on Sr (2+), O on Sr (+), O on C (4+), O on C (3+), N on Sr (3+), Sr on N (5+), C on O (6+), C on O (5+) and the Sr vacancy (−) are left out, since each doesn't hold that charge here, and takes electrons from the valence band or from distant atoms. The N vacancy (3−), the N vacancy (2−), O on Sr (4−), O on Sr (3−), O on C (6−), O on C (5−), Sr on N (3−), C on O (4−) and C on O (3−) are left out, since each doesn't hold that charge here, and gives electrons to the conduction band or to distant atoms. Whether a defect holds a charge was tested only in PBEsol or r²SCAN, so a state that is left out might be held with the Fermi level between r²SCAN's band edge and HSE06's. One of the runs for O on Sr (4−) gave no usable energy, so a cheaper form may have been missed. A hole or an electron in a wide orbital that is made of a band's own states is taken to move with that band's edge from r²SCAN to HSE06. The formation energies above include that change, which is 0.39 eV for interstitial Sr (+, spin 1/2) and 0.77 eV for Sr on O (2−)."]}, "run_times": {"this_property": ["Our DFT code, r²SCAN single point (42 atoms, 3×3×3 k-mesh): 23 s on 4 vCPUs (Intel Xeon 6975P-C).", "Our DFT code, HSE06 single point with band energies (42 atoms, 3×3×3 k-mesh, bands at 1 k-point): 2.4 min on 16 vCPUs (AMD EPYC).", "Our DFT code, r²SCAN single point with band energies (42 atoms, 54 k-points, bands at 4 k-points): 15 s on 16 vCPUs (AMD EPYC).", "Our DFT code, r²SCAN DFPT Γ-point phonons, permittivity and Born charges with their ground state (42 atoms, 3×3×3 k-mesh, further k-points of its own for the field's response): 3.0 min on 16 vCPUs (AMD EPYC).", "pydefect, finite-size charge corrections, 195 runs: 2 to 3 s each on 4 vCPUs, summing to 7.5 min.", "Our DFT code, r²SCAN DFPT permittivity and Born charges with their ground state (42 atoms, 3×3×3 k-mesh, further k-points of its own for the field's response): 27 s on 16 vCPUs (AMD EPYC).", "Our DFT code, RPA@r²SCAN dielectric matrix at one q-point with its ground state (42 atoms, 1 k-point, 2,147 empty bands, 100 eV screening cutoff): 67 s on 16 vCPUs (AMD EPYC).", "Our DFT code, DD-RSH-CAM single point (42 atoms, 3×3×3 k-mesh): 2.0 min on 16 vCPUs (AMD EPYC).", "Our DFT code, DD-RSH-CAM's screened stand-in single point with band energies (42 atoms, 3×3×3 k-mesh, bands at 1 k-point): 3.0 min on 16 vCPUs (AMD EPYC).", "Its runs, timed or not, include those on the perfect crystal, and any on an element, but not those behind its hull of competing phases."]}}